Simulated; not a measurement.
{"material": "P-4m2 AlInP₂(100) [zincblende (110)] on Cmcm CsCuO(110)", "family": "junctions of semiconductors and insulators", "design": {"substrate": "CsCuO", "film": "AlInP2", "fit": 1}, "method": "One abrupt interface between two stoichiometric slabs in vacuum, at 0 K, with the film strained to the substrate. Indices are on the axes of each space group's standard setting. Each crystal was relaxed beforehand in r²SCAN+rVV10 in VASP. The learned potential PET-MAD ranked its faces and endings, and with D3 chose the arrangement, and but for magnetic metals and some other magnets set the film's thinning and inner displacements and each slab's far face, which DFT holds as they are. r²SCAN+rVV10 in our DFT code (PAW, 480 eV, dipole correction) relaxed up to 6 Å on each side of the interface, and the same atoms of each slab alone, for up to three pairs of endings. The values are those of the pair with the highest work of separation less the cost of its two cuts, which is the potential's less what the bare slabs gain in DFT. Band edges are those of the unstrained bulk crystals in HSE06, plus any spin–orbit shift from r²SCAN in VASP, lined up by the atoms' potentials in each slab's middle, and followed to the interface along any field there.", "check_against_measurements": {"summary": "The valence offsets were compared with published measurements on 103 pairs, whatever face was measured, and the conduction offsets on 40, many of them derived from measured gaps. They were 0.91 and 0.93 eV off (root mean square). Half of the valence offsets were within 0.38 eV, but 19 missed by over 1 eV, and the worst by 3.9 eV. Sorted afterwards, those with a face that is said to be made neutral by a partly filled plane, or with a warning of a field, did no better than predicting no change, and those with a gap of over 6 eV were about 1.2 eV off. The work and the dipole are unchecked. About a fifth of the library was added after this comparison: most of its magnets, ordered alloys and semimetals, every crystal of over 24 atoms, and those with Pr, Nd or a noble gas.", "properties": {"valence offset": {"bar": "missed, with a mean error in a change of 0.92 eV, against a bar of 0.35 and 1.76 for predicting no change", "least_change_taken_as_resolved": "0.95 eV"}, "conduction offset": {"bar": "missed, with a mean error in a change of 0.70 eV, against a bar of 0.35 and 1.42 for predicting no change", "least_change_taken_as_resolved": "0.95 eV"}}}, "warnings": ["Under this face, AlInP₂'s ordered cell has planes with unlike shares of In and Al, where a random alloy's are alike. So its bare levels and the values belong to this ordering and ending, and needn't be the alloy's.", "AlInP₂ is a small ordered cell, which stands for a crystal whose mixed atoms are usually disordered. Its gap and band edges may differ from a random one's by a few tenths of an eV.", "Nothing tests how far the two crystals would react in time, or whether this interface could be grown. Other faces, endings or oxygen contents can give very different values."], "caution": "Some of these results are doubtful; see the notes after them.", "substrate": {"formula": "CsCuO", "space_group": "Cmcm", "lattice_lengths_A": [6.007, 10.218, 4.916], "face": "(110)", "cells_in_the_ending": 1, "outer_planes_before_relaxing": "Cs, O at 1.0 Å, Cu₂ at 1.7 Å, O at 2.3 Å", "on_the_relaxed_bare_face": "each element's outermost atom lies at a depth of 0.0 Å for Cs, 1.0 Å for O and 1.6 Å for Cu", "hse06_gap_eV": 2.19, "r2scan_rvv10_gap_without_spin_orbit_coupling_eV": 1.18, "spin_orbit_coupling_included": true, "bare_ionisation_energy_eV": 2.43, "bare_electron_affinity_eV": 0.25}, "film": {"formula": "AlInP2", "space_group": "P-4m2", "lattice_lengths_A": [4.0, 4.0, 5.688], "face": "(100)", "cells_in_the_ending": 1, "outer_planes_before_relaxing": "AlP, InP at 2.0 Å", "on_the_relaxed_bare_face": "each element's outermost atom lies at a depth of 0.0 Å for P, 0.7 Å for Al and 2.1 Å for In", "note": "The lattice lengths are the unstrained crystal's, and the bare levels the strained film's.", "hse06_gap_eV": 2.19, "r2scan_rvv10_gap_without_spin_orbit_coupling_eV": 1.84, "spin_orbit_coupling_included": true, "bare_ionisation_energy_eV": 5.97, "bare_electron_affinity_eV": 3.79}, "fit": "5 cells of AlInP₂(100) on 4 of CsCuO(110), with [001] along [1-10], in 116.5 Å² and 220 atoms; the film is strained by +4.2% and −1.7% in the plane and −1.2% along its normal", "values": {"valence_offset_eV": -0.85, "conduction_offset_eV": -0.85, "work_of_separation_J_per_m2": 0.58, "shortest_distance_across_A": 1.78, "interface_dipole_eV": 2.69, "alignment": "staggered (type II), with the lower conduction edge in AlInP₂ and the higher valence edge in CsCuO"}, "standard_errors": {}, "definitions": {"valence_offset_eV": "The film's valence edge less the substrate's.", "conduction_offset_eV": "The film's conduction edge less the substrate's.", "work_of_separation_J_per_m2": "The energy to part the interface into two relaxed slabs, with the film still strained.", "shortest_distance_across_A": "The shortest distance between an atom of the substrate and one of the film.", "interface_dipole_eV": "How far joining raises the film's levels against the substrate's, from where a common vacuum level puts them."}, "search": ["the learned potential PET-MAD, with D3's dispersion, relaxed 32 placings of 2 pairs of endings, and has a work of separation of 0.62 J/m² for this one", "CsCuO ends, before relaxing and in one cell of its face, in Cs, O at 1.0 Å, Cu₂ at 1.7 Å, O at 2.3 Å", "AlInP₂ ends, before relaxing and in one cell of its face, in AlP, InP at 2.0 Å", "AlInP₂'s indices are on its ordered cell's axes, and its (100) is the (110) face of its parent zincblende"], "other_endings": ["in the same DFT with AlInP₂ ending in InP, AlP at 2.0 Å, which ranks 0.13 J/m² behind: valence offset −1.12 eV, conduction offset −1.12 eV, dipole +2.30 eV and work of separation 0.44 J/m², with a bare ionisation energy of 5.85 eV for AlInP₂ and In–O nearest across (its joined cell's furthest atom, of O, moved 0.84 Å; less sure, for a field in a slab)"], "bonding": "shortest distance across 1.78 Å (Al–O, the film's atom first); contacts within 1.17 times their covalent radii and 0.7 Å of both atoms' shortest: Al–O 0.9 per nm² at 1.78 Å, P–Cs 5.1 per nm² at 3.30–3.90 Å, Al–Cs 3.4 per nm² at 3.68–3.77 Å", "structure": {"cell_A": [[0.0, 5.926, 0.0], [-19.664, 0.0, 0.0], [0.0, 0.0, 57.6]], "symbols": "Cs O Cu Cu O Cs Cs O Cu Cu O Cs Cs O Cu Cu O Cs Cs O Cu Cu O Cs Cs O Cu Cu O Cs Cs O Cu Cu O Cs Cs O Cu Cu O Cs Cs O Cu Cu O Cs Cs O Cu Cu O Cs Cs O Cu Cu O Cs Cs O Cu Cu O Cs Cs O Cu Cu O Cs Cs O Cu Cu O Cs Cs O Cu Cu O Cs Cs O Cu Cu O Cs Cs O Cu Cu O Cs Cs O Cu Cu O Cs Cs O Cu Cu O Cs Cs O Cu Cu O Cs Cs O Cu Cu O Cs In P Al P In P Al P In P Al P In P Al P In P Al P In P Al P In P Al P In P Al P In P Al P In P Al P In P Al P In P Al P In P Al P In P Al P In P Al P In P Al P In P Al P In P Al P In P Al P In P Al P In P Al P In P Al P In P Al P In P Al P In P Al P", "substrate_atoms": 120, "positions_from_the_learned_potential_A": [[-13.52, 3.44, 6.83], [-11.07, 5.01, 7.83], [-14.76, 0.28, 8.43], [-12.3, 0.28, 8.43], [-13.53, 1.48, 9.04], [-11.07, 3.07, 10.11], [-13.52, 0.39, 11.97], [-11.06, 2.05, 12.94], [-14.75, 3.21, 13.62], [-12.29, 3.21, 13.62], [-13.52, 4.36, 14.31], [-11.06, 0.1, 15.28], [-13.52, 3.27, 17.14], [-11.06, 4.93, 18.12], [-14.75, 0.16, 18.8], [-12.29, 0.16, 18.8], [-13.52, 1.32, 19.48], [-11.06, 2.98, 20.46], [-13.52, 0.22, 22.32], [-11.06, 1.88, 23.3], [-14.75, 3.04, 23.98], [-12.29, 3.04, 23.98], [-13.52, 4.2, 24.66], [-11.06, 5.86, 25.64], [-13.55, 3.27, 27.47], [-10.75, 5.08, 28.76], [-14.73, 0.05, 29.03], [-12.18, 0.2, 29.11], [-13.55, 1.29, 29.53], [-11.59, 2.97, 30.85], [-8.6, 3.44, 6.83], [-6.16, 5.01, 7.83], [-9.84, 0.28, 8.43], [-7.38, 0.28, 8.43], [-8.61, 1.48, 9.04], [-6.15, 3.07, 10.11], [-8.6, 0.39, 11.97], [-6.15, 2.05, 12.94], [-9.83, 3.21, 13.62], [-7.37, 3.21, 13.62], [-8.6, 4.36, 14.31], [-6.15, 0.1, 15.28], [-8.6, 3.27, 17.14], [-6.15, 4.93, 18.12], [-9.83, 0.16, 18.8], [-7.37, 0.16, 18.8], [-8.6, 1.32, 19.48], [-6.15, 2.98, 20.46], [-8.6, 0.22, 22.32], [-6.15, 1.88, 23.3], [-9.83, 3.04, 23.98], [-7.37, 3.04, 23.98], [-8.6, 4.2, 24.66], [-6.15, 5.86, 25.64], [-8.59, 3.3, 27.9], [-6.45, 5.09, 28.73], [-9.8, 0.14, 29.98], [-7.4, 0.16, 29.93], [-8.58, 1.26, 30.98], [-5.64, 2.96, 30.84], [-3.68, 3.44, 6.83], [-1.24, 5.01, 7.83], [-4.93, 0.28, 8.43], [-2.46, 0.28, 8.43], [-3.7, 1.48, 9.04], [-1.23, 3.07, 10.11], [-3.69, 0.39, 11.97], [-1.23, 2.05, 12.94], [-4.92, 3.21, 13.62], [-2.46, 3.21, 13.62], [-3.69, 4.36, 14.31], [-1.23, 0.1, 15.28], [-3.69, 3.27, 17.14], [-1.23, 4.93, 18.12], [-4.92, 0.16, 18.8], [-2.46, 0.16, 18.8], [-3.69, 1.32, 19.48], [-1.23, 2.98, 20.46], [-3.69, 0.22, 22.32], [-1.23, 1.88, 23.3], [-4.92, 3.04, 23.98], [-2.46, 3.04, 23.98], [-3.69, 4.2, 24.66], [-1.23, 5.86, 25.64], [-3.64, 3.26, 27.47], [-1.25, 4.73, 28.48], [-5.02, 0.19, 29.1], [-2.46, 0.04, 29.03], [-3.65, 1.28, 29.54], [-1.06, 2.83, 30.74], [-18.43, 3.44, 6.83], [-15.99, 5.01, 7.83], [-0.01, 0.28, 8.43], [-17.21, 0.28, 8.43], [-18.45, 1.48, 9.04], [-15.98, 3.07, 10.11], [-18.44, 0.39, 11.97], [-15.98, 2.05, 12.94], [0.0, 3.21, 13.62], [-17.21, 3.21, 13.62], [-18.44, 4.36, 14.31], [-15.98, 0.1, 15.28], [-18.44, 3.27, 17.14], [-15.98, 4.93, 18.12], [0.0, 0.16, 18.8], [-17.21, 0.16, 18.8], [-18.44, 1.32, 19.48], [-15.98, 2.98, 20.46], [-18.44, 0.22, 22.32], [-15.98, 1.88, 23.3], [0.0, 3.04, 23.98], [-17.21, 3.04, 23.98], [-18.44, 4.2, 24.66], [-15.98, 5.86, 25.64], [-18.41, 3.15, 27.47], [-15.95, 4.73, 28.49], [-19.66, 5.93, 29.04], [-17.2, 0.01, 29.04], [-18.43, 1.2, 29.59], [-16.12, 2.83, 30.75], [-14.48, 3.43, 50.17], [-16.44, 2.07, 50.77], [-16.43, 0.87, 48.72], [-14.47, 5.44, 48.68], [-14.47, 3.84, 46.66], [-16.43, 2.21, 46.7], [-16.44, 0.9, 44.72], [-14.47, 5.47, 44.72], [-14.47, 3.86, 42.74], [-16.44, 2.25, 42.74], [-16.44, 0.9, 40.77], [-14.47, 5.47, 40.77], [-14.47, 3.86, 38.79], [-16.44, 2.25, 38.79], [-16.43, 0.86, 36.88], [-14.46, 5.45, 36.8], [-14.47, 3.85, 34.81], [-16.44, 2.22, 34.9], [-16.46, 0.38, 33.47], [-14.48, 5.36, 32.7], [-18.41, 3.43, 50.17], [-0.71, 2.07, 50.77], [-0.7, 0.87, 48.72], [-18.4, 5.44, 48.68], [-18.4, 3.84, 46.66], [-0.7, 2.21, 46.7], [-0.71, 0.9, 44.72], [-18.4, 5.47, 44.72], [-18.4, 3.86, 42.74], [-0.71, 2.25, 42.74], [-0.71, 0.9, 40.77], [-18.4, 5.47, 40.77], [-18.4, 3.86, 38.79], [-0.71, 2.25, 38.79], [-0.7, 0.86, 36.88], [-18.4, 5.43, 36.79], [-18.4, 3.82, 34.8], [-0.7, 2.22, 34.9], [-0.69, 0.38, 33.47], [-18.4, 5.3, 32.68], [-2.68, 3.43, 50.17], [-4.64, 2.07, 50.77], [-4.64, 0.87, 48.72], [-2.67, 5.44, 48.68], [-2.67, 3.84, 46.66], [-4.64, 2.21, 46.7], [-4.64, 0.9, 44.72], [-2.67, 5.47, 44.72], [-2.67, 3.86, 42.74], [-4.64, 2.25, 42.74], [-4.64, 0.9, 40.77], [-2.67, 5.47, 40.77], [-2.67, 3.86, 38.79], [-4.64, 2.25, 38.79], [-4.65, 0.89, 36.86], [-2.67, 5.45, 36.8], [-2.67, 3.85, 34.81], [-4.66, 2.31, 34.91], [-4.6, 0.5, 33.46], [-2.66, 5.36, 32.7], [-6.61, 3.43, 50.17], [-8.58, 2.07, 50.77], [-8.57, 0.87, 48.72], [-6.6, 5.44, 48.68], [-6.6, 3.84, 46.66], [-8.57, 2.21, 46.7], [-8.57, 0.9, 44.72], [-6.6, 5.47, 44.72], [-6.6, 3.86, 42.74], [-8.57, 2.25, 42.74], [-8.57, 0.9, 40.77], [-6.6, 5.47, 40.77], [-6.6, 3.86, 38.79], [-8.57, 2.25, 38.79], [-8.57, 0.94, 36.76], [-6.62, 5.47, 36.8], [-6.67, 3.93, 34.76], [-8.57, 2.26, 34.69], [-8.57, 0.81, 32.72], [-6.55, 5.49, 32.74], [-10.54, 3.43, 50.17], [-12.51, 2.07, 50.77], [-12.5, 0.87, 48.72], [-10.54, 5.44, 48.68], [-10.53, 3.84, 46.66], [-12.5, 2.21, 46.7], [-12.5, 0.9, 44.72], [-10.54, 5.47, 44.72], [-10.54, 3.86, 42.74], [-12.5, 2.25, 42.74], [-12.5, 0.9, 40.77], [-10.54, 5.47, 40.77], [-10.54, 3.86, 38.79], [-12.5, 2.25, 38.79], [-12.48, 0.89, 36.86], [-10.52, 5.47, 36.8], [-10.46, 3.93, 34.76], [-12.48, 2.31, 34.92], [-12.54, 0.49, 33.46], [-10.59, 5.49, 32.74]], "relaxed_positions_A": [[-13.52, 3.44, 6.83], [-11.07, 5.01, 7.83], [-14.76, 0.28, 8.43], [-12.3, 0.28, 8.43], [-13.53, 1.48, 9.04], [-11.07, 3.07, 10.11], [-13.52, 0.39, 11.97], [-11.06, 2.05, 12.94], [-14.75, 3.21, 13.62], [-12.29, 3.21, 13.62], [-13.52, 4.36, 14.31], [-11.06, 0.1, 15.28], [-13.52, 3.27, 17.14], [-11.06, 4.93, 18.12], [-14.75, 0.16, 18.8], [-12.29, 0.16, 18.8], [-13.52, 1.32, 19.48], [-11.06, 2.98, 20.46], [-13.52, 0.22, 22.32], [-11.06, 1.88, 23.3], [-14.75, 3.04, 23.98], [-12.29, 3.04, 23.98], [-13.52, 4.2, 24.66], [-11.06, 5.86, 25.64], [-13.57, 3.22, 27.45], [-10.76, 5.08, 28.77], [-14.74, 0.02, 29.05], [-12.2, 0.18, 29.12], [-13.56, 1.27, 29.56], [-11.64, 3.0, 30.81], [-8.6, 3.44, 6.83], [-6.16, 5.01, 7.83], [-9.84, 0.28, 8.43], [-7.38, 0.28, 8.43], [-8.61, 1.48, 9.04], [-6.15, 3.07, 10.11], [-8.6, 0.39, 11.97], [-6.15, 2.05, 12.94], [-9.83, 3.21, 13.62], [-7.37, 3.21, 13.62], [-8.6, 4.36, 14.31], [-6.15, 0.1, 15.28], [-8.6, 3.27, 17.14], [-6.15, 4.93, 18.12], [-9.83, 0.16, 18.8], [-7.37, 0.16, 18.8], [-8.6, 1.32, 19.48], [-6.15, 2.98, 20.46], [-8.6, 0.22, 22.32], [-6.15, 1.88, 23.3], [-9.83, 3.04, 23.98], [-7.37, 3.04, 23.98], [-8.6, 4.2, 24.66], [-6.15, 5.86, 25.64], [-8.6, 3.33, 27.9], [-6.43, 5.08, 28.74], [-9.8, 0.17, 29.94], [-7.39, 0.17, 29.92], [-8.58, 1.26, 30.96], [-5.57, 3.0, 30.79], [-3.68, 3.44, 6.83], [-1.24, 5.01, 7.83], [-4.93, 0.28, 8.43], [-2.46, 0.28, 8.43], [-3.7, 1.48, 9.04], [-1.23, 3.07, 10.11], [-3.69, 0.39, 11.97], [-1.23, 2.05, 12.94], [-4.92, 3.21, 13.62], [-2.46, 3.21, 13.62], [-3.69, 4.36, 14.31], [-1.23, 0.1, 15.28], [-3.69, 3.27, 17.14], [-1.23, 4.93, 18.12], [-4.92, 0.16, 18.8], [-2.46, 0.16, 18.8], [-3.69, 1.32, 19.48], [-1.23, 2.98, 20.46], [-3.69, 0.22, 22.32], [-1.23, 1.88, 23.3], [-4.92, 3.04, 23.98], [-2.46, 3.04, 23.98], [-3.69, 4.2, 24.66], [-1.23, 5.86, 25.64], [-3.61, 3.21, 27.45], [-1.24, 4.71, 28.48], [-4.99, 0.18, 29.11], [-2.46, 0.02, 29.05], [-3.63, 1.27, 29.56], [-1.06, 2.81, 30.72], [-18.43, 3.44, 6.83], [-15.99, 5.01, 7.83], [-0.01, 0.28, 8.43], [-17.21, 0.28, 8.43], [-18.45, 1.48, 9.04], [-15.98, 3.07, 10.11], [-18.44, 0.39, 11.97], [-15.98, 2.05, 12.94], [0.0, 3.21, 13.62], [-17.21, 3.21, 13.62], [-18.44, 4.36, 14.31], [-15.98, 0.1, 15.28], [-18.44, 3.27, 17.14], [-15.98, 4.93, 18.12], [0.0, 0.16, 18.8], [-17.21, 0.16, 18.8], [-18.44, 1.32, 19.48], [-15.98, 2.98, 20.46], [-18.44, 0.22, 22.32], [-15.98, 1.88, 23.3], [0.0, 3.04, 23.98], [-17.21, 3.04, 23.98], [-18.44, 4.2, 24.66], [-15.98, 5.86, 25.64], [-18.42, 3.14, 27.44], [-15.95, 4.72, 28.49], [-19.66, 5.91, 29.05], [-17.2, -0.01, 29.05], [-18.43, 1.19, 29.59], [-16.13, 2.82, 30.72], [-14.47, 3.44, 50.17], [-16.44, 2.07, 50.77], [-16.43, 0.88, 48.73], [-14.47, 5.45, 48.69], [-14.47, 3.85, 46.66], [-16.43, 2.22, 46.71], [-16.44, 0.9, 44.72], [-14.47, 5.47, 44.72], [-14.47, 3.87, 42.75], [-16.44, 2.25, 42.75], [-16.44, 0.9, 40.77], [-14.47, 5.47, 40.77], [-14.47, 3.87, 38.8], [-16.44, 2.25, 38.8], [-16.44, 0.87, 36.86], [-14.47, 5.45, 36.8], [-14.48, 3.86, 34.78], [-16.44, 2.22, 34.88], [-16.46, 0.37, 33.45], [-14.48, 5.36, 32.67], [-18.41, 3.44, 50.17], [-0.71, 2.07, 50.77], [-0.7, 0.88, 48.73], [-18.4, 5.45, 48.69], [-18.4, 3.85, 46.66], [-0.7, 2.22, 46.71], [-0.7, 0.9, 44.72], [-18.4, 5.47, 44.72], [-18.4, 3.87, 42.75], [-0.7, 2.25, 42.75], [-0.7, 0.9, 40.77], [-18.4, 5.47, 40.77], [-18.4, 3.87, 38.8], [-0.7, 2.25, 38.8], [-0.7, 0.87, 36.86], [-18.4, 5.43, 36.79], [-18.4, 3.84, 34.76], [-0.7, 2.22, 34.88], [-0.68, 0.37, 33.45], [-18.4, 5.3, 32.63], [-2.68, 3.44, 50.17], [-4.64, 2.07, 50.77], [-4.64, 0.88, 48.73], [-2.67, 5.45, 48.69], [-2.67, 3.85, 46.66], [-4.63, 2.22, 46.71], [-4.64, 0.9, 44.72], [-2.67, 5.47, 44.72], [-2.67, 3.87, 42.75], [-4.64, 2.25, 42.75], [-4.64, 0.9, 40.77], [-2.67, 5.47, 40.77], [-2.67, 3.87, 38.8], [-4.64, 2.25, 38.8], [-4.65, 0.89, 36.84], [-2.67, 5.45, 36.8], [-2.66, 3.86, 34.78], [-4.65, 2.3, 34.9], [-4.6, 0.49, 33.43], [-2.66, 5.36, 32.67], [-6.61, 3.44, 50.17], [-8.57, 2.07, 50.77], [-8.57, 0.88, 48.73], [-6.6, 5.45, 48.69], [-6.6, 3.85, 46.66], [-8.57, 2.22, 46.71], [-8.57, 0.9, 44.72], [-6.6, 5.47, 44.72], [-6.6, 3.87, 42.75], [-8.57, 2.25, 42.75], [-8.57, 0.9, 40.77], [-6.6, 5.47, 40.77], [-6.6, 3.87, 38.8], [-8.57, 2.25, 38.8], [-8.57, 0.95, 36.75], [-6.62, 5.47, 36.8], [-6.66, 3.93, 34.74], [-8.57, 2.26, 34.69], [-8.58, 0.81, 32.68], [-6.56, 5.48, 32.72], [-10.54, 3.44, 50.17], [-12.51, 2.07, 50.77], [-12.5, 0.88, 48.73], [-10.54, 5.45, 48.69], [-10.53, 3.85, 46.66], [-12.5, 2.22, 46.71], [-12.5, 0.9, 44.72], [-10.54, 5.47, 44.72], [-10.54, 3.87, 42.75], [-12.5, 2.25, 42.75], [-12.5, 0.9, 40.77], [-10.54, 5.47, 40.77], [-10.54, 3.87, 38.8], [-12.5, 2.25, 38.8], [-12.49, 0.89, 36.84], [-10.52, 5.47, 36.8], [-10.48, 3.93, 34.74], [-12.49, 2.3, 34.9], [-12.55, 0.48, 33.43], [-10.58, 5.48, 32.72]], "largest_force_eV_per_A": 0.026}, "notes_on_the_results": {"warnings": ["The slab of CsCuO carries a field, by which its levels are put 0.13 eV higher at the interface than in its middle. The values are less sure for that.", "The joined cell has next to no gap in r²SCAN, so the offsets depend on how the states there are filled.", "The calculated cell of CsCuO differs in shape from its measured one by over 5%, so the fit and the strains may not be the real crystal's."]}, "run_times": ["structure search with the learned potential PET-MAD and D3 (220 atoms): 330 s on 16 vCPUs (AMD EPYC).", "r²SCAN+rVV10 potentials and edges of a bulk crystal in our DFT code, 2 runs (4 to 6 atoms): 5 s each on 16 vCPUs (AMD EPYC).", "HSE06 band edges of a bulk crystal in our DFT code, 2 runs (4 to 6 atoms): 7 to 8 s each on 16 vCPUs (AMD EPYC).", "r²SCAN+rVV10 relaxation of a slab in our DFT code, 2 runs (220 atoms): 413 to 777 s each on 60 vCPUs (Intel Xeon).", "r²SCAN+rVV10 single point of a slab in our DFT code, 2 runs (220 atoms): 204 to 351 s each on 60 vCPUs (AMD EPYC, Intel Xeon).", "r²SCAN+rVV10 relaxation of a slab in our DFT code, 3 runs (100 to 120 atoms): 85 to 289 s each on 16 vCPUs (Intel Xeon).", "r²SCAN+rVV10 single point of a slab in our DFT code, 3 runs (100 to 120 atoms): 67 to 176 s each on 16 vCPUs (Intel Xeon)."]}